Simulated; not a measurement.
{"formula": "Ca2ThH8", "space_group": "Immm", "property": "refractive index and optical absorption", "method": {"name": "r²SCAN by independent particles, moved to HSE06's gap, without excitons, local fields, phonons or spin–orbit coupling", "program": "dft", "known_error": "In our tests on 54 crystals with direct gaps over 1.2 eV, it missed the refractive index measured below the gap by 3% on average, while Abbe numbers were about a quarter too high, and absorption near the edge was often only half the measured."}, "notes": ["The onsets share the error of HSE06's gap. In our tests on 150 semiconductors to which it gave 1 to 4 eV, HSE06 missed the measured gap by 0.3 eV on average, and was up to about 1 eV too narrow in ionic ones.", "Coordinates of k are in the reciprocal axes of the conventional cell.", "The remaining notes are on the crystal's structure and ground state.", "The gap in r²SCAN is typically 20 to 30% too narrow, by our tests."], "caution": "Some of these results are doubtful; see the notes after them.", "values": {"refractive_index_at_long_wavelengths": 2.3, "electronic_permittivity": 5.29, "refractive_index_at_589_nm": 2.44, "refractive_index_at_589_nm_by_polarisation": {"along a": 2.52, "along b": 2.42, "along c": 2.38}, "birefringence_at_long_wavelengths": 0.105, "birefringence_at_589_nm": 0.145, "abbe_number": null, "onset_of_direct_absorption_at_1_per_μm_eV": 3.3, "onset_above_band_gap_eV": 1.07, "onset_of_direct_absorption_at_10_per_μm_eV": 3.49, "direct_absorption_at_589_nm_per_μm": 0, "efficiency_of_an_ideal_solar_cell_0.5_μm_thick_by_direct_absorption_percent": 1.4}, "structure": {"cell": {"a": 3.653, "b": 5.645, "c": 11.299}, "sites": [["Ca", "4i", 0, 0, 0.3209], ["Th", "2a", 0, 0, 0], ["H", "4h", 0, 0.2245, 0.5], ["H", "4j", 0.5, 0, 0.139], ["H", "8l", 0, 0.2637, 0.1557]], "relaxed_in": "r²SCAN", "starting_structure": "a calculated one from the Alexandria database"}, "ground_state": {"method": "r²SCAN", "program": "dft", "energy_above_hull_meV_per_atom": 0, "magnetic_order": "none"}, "notes_on_the_results": {"notes": ["Every transition is moved up by 0.43 eV, which makes the least direct gap 3.30 eV, as in HSE06. The band gap in HSE06 is 2.24 eV, and without phonons nothing is absorbed between the two.", "The transition across r²SCAN's least direct gap, at the zone-boundary point k = (0.5, 0, 0.5), is allowed: its Kane energy 2|p|²/m is 1.34 eV, as a mean over polarisations (3.2 along a, 0.00 along b and 0.80 along c).", "Some polarisation reaches 1 per μm at 3.30 eV, and at 3.53 eV all of them do, a spread of 0.24 eV. By axis, it is first reached at 3.30 eV along a, 3.53 eV along b and 3.32 eV along c.", "Up to 10 eV, the mean ε₂, smoothed by 0.1 eV, has peaks of 7.6 at 5.9 eV and 6.0 at 6.8 eV.", "The mean index rises by 0.1232 from 656 to 486 nm, for an Abbe number of 11.7, which doesn't count, since with phonons the crystal would absorb some of that light across its indirect gap.", "Sunlight (AM1.5G) offers 10.0 mA/cm² above the band gap of 2.24 eV, of which a film 500 nm thick on a mirror, with no reflection at its front, absorbs 0.8 by direct transitions. With only the radiative loss of a perfect absorber with that gap, a film's efficiency would be 1.4%. With so indirect a gap a real film also absorbs with a phonon's help, as silicon does, and could be far more efficient."]}, "run_times": {"this_property": ["HSE06 single point with band energies (11 atoms, 80 k-points, bands at 4 k-points): 9 s on 16 vCPUs (AMD EPYC).", "r²SCAN single point with independent-particle optics (11 atoms, 135 k-points, 71 bands, k·p interpolation between the k-points): 17 s on 4 vCPUs (AMD EPYC).", "r²SCAN single point with independent-particle optics (11 atoms, 135 k-points, 1 k-point for the optics, 39 empty bands): 5 s on 4 vCPUs (AMD EPYC).", "Together these used 3.9 vCPU-minutes."]}}